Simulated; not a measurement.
{"series": "GaSe-type Ga₂SSe (Se–Ga–Ga–S from the bottom) on one layer, parallel, on a common lattice", "what_changes": "the lower layer", "about": "These values are gathered from the members' own records, and the series may have further members that aren't given here. A pair of members is compared in the methods that have both. The methods disagree on it if two put it in opposite orders, each by more than any stated margin, and it's otherwise too close to tell if one is within that margin. Signs are counted likewise. A percentage is null where the mean size is within the margin. Agreement between methods doesn't show that they're right.", "quantities": [{"quantity": "the size of the change in the potential's step between the two hollow stackings, in mV", "methods_and_checks": ["Plane-wave PAW DFT in VASP, for free-standing layers with static nuclei, each in its method's own structure. Any values in HSE06 or the RPA are instead single points on the r²SCAN+rVV10 structures. Each layer's type of structure is assumed, and it may never have been made in that form. r²SCAN+rVV10's steps are 10% off measured ones in bilayers and 20% in thicker stacks, for BN and dichalcogenides. It puts MoS₂'s above those of WS₂, MoSe₂ and WSe₂, where the one study of all four puts it lowest. Barriers, binding energies and gaps weren't checked against measurements, and the one wall's width that was is 51% too large. "], "members": [{"member": "GaS", "r²SCAN+rVV10": 26.0, "LDA": 50.0, "HSE06-D3(BJ)": 21.2}, {"member": "GaSe", "r²SCAN+rVV10": 35.6, "LDA": 60.6, "HSE06-D3(BJ)": 32.4}, {"member": "GaSe-type Ga₂SSe (S–Ga–Ga–Se from the bottom)", "r²SCAN+rVV10": 34.1, "LDA": 57.4, "HSE06-D3(BJ)": 31.5}, {"member": "H-MoTe₂", "r²SCAN+rVV10": 57.3, "LDA": 81.8, "HSE06-D3(BJ)": 53.9}, {"member": "HfS₂", "r²SCAN+rVV10": 18.9, "LDA": 37.2, "HSE06-D3(BJ)": 8.6}, {"member": "PtSe₂", "r²SCAN+rVV10": 67.8, "LDA": 120.1, "HSE06-D3(BJ)": 63.4}, {"member": "SnS₂", "r²SCAN+rVV10": 12.4, "LDA": 6.8, "HSE06-D3(BJ)": 12.3}, {"member": "ZrS₂", "r²SCAN+rVV10": 27.7, "LDA": 50.9, "HSE06-D3(BJ)": 15.4}], "agreement": {"margin": 1.0, "all methods": {"on_each_member's_sign": {"agree": 8, "disagree": 0}, "on_each_pair's_order": {"agree": 25, "disagree": 2, "too_close_to_tell": 1}}, "LDA against r²SCAN+rVV10": {"on_each_member's_sign": {"agree": 8, "disagree": 0}, "on_each_pair's_order": {"agree": 27, "disagree": 0, "too_close_to_tell": 1}, "mean_difference": 23.1, "mean_absolute_difference_as_percent_of_the_mean_size": 70.1, "mean_absolute_difference_in_changes_between_members_as_percent_of_their_mean_size": 72.1}, "HSE06-D3(BJ) against r²SCAN+rVV10": {"on_each_member's_sign": {"agree": 8, "disagree": 0}, "on_each_pair's_order": {"agree": 25, "disagree": 2, "too_close_to_tell": 1}, "mean_difference": -5.14, "mean_absolute_difference_as_percent_of_the_mean_size": 14.7, "mean_absolute_difference_in_changes_between_members_as_percent_of_their_mean_size": 21.1}}}, {"quantity": "the barrier to sliding out of the lower hollow, in meV per cell"}, {"quantity": "the binding energy, in meV/Å²"}, {"quantity": "the spacing in the lower hollow, in Å", "methods_and_checks": ["Plane-wave PAW DFT in VASP, for free-standing layers with static nuclei, each in its method's own structure. Any values in HSE06 or the RPA are instead single points on the r²SCAN+rVV10 structures. Each layer's type of structure is assumed, and it may never have been made in that form. r²SCAN+rVV10's steps are 10% off measured ones in bilayers and 20% in thicker stacks, for BN and dichalcogenides. It puts MoS₂'s above those of WS₂, MoSe₂ and WSe₂, where the one study of all four puts it lowest. Barriers, binding energies and gaps weren't checked against measurements, and the one wall's width that was is 51% too large. "], "members": [{"member": "GaS", "r²SCAN+rVV10": 3.259, "LDA": 3.074}, {"member": "GaSe", "r²SCAN+rVV10": 3.32, "LDA": 3.122}, {"member": "GaSe-type Ga₂SSe (S–Ga–Ga–Se from the bottom)", "r²SCAN+rVV10": 3.341, "LDA": 3.138}, {"member": "H-MoTe₂", "r²SCAN+rVV10": 3.444, "LDA": 3.208}, {"member": "HfS₂", "r²SCAN+rVV10": 3.163, "LDA": 2.928}, {"member": "PtSe₂", "r²SCAN+rVV10": 3.248, "LDA": 2.876}, {"member": "SnS₂", "r²SCAN+rVV10": 3.203, "LDA": 2.928}, {"member": "ZrS₂", "r²SCAN+rVV10": 3.125, "LDA": 2.879}], "agreement": {"margin": 0.005, "all methods": {"on_each_member's_sign": {"agree": 8, "disagree": 0}, "on_each_pair's_order": {"agree": 24, "disagree": 3, "too_close_to_tell": 1}}, "LDA against r²SCAN+rVV10": {"on_each_member's_sign": {"agree": 8, "disagree": 0}, "on_each_pair's_order": {"agree": 24, "disagree": 2, "too_close_to_tell": 2}, "mean_difference": -0.244, "mean_absolute_difference_as_percent_of_the_mean_size": 7.5, "mean_absolute_difference_in_changes_between_members_as_percent_of_their_mean_size": 52.3}}}, {"quantity": "the gap in the hollow that is lower in r²SCAN+rVV10, in eV", "methods_and_checks": ["Plane-wave PAW DFT in VASP, for free-standing layers with static nuclei, each in its method's own structure. Any values in HSE06 or the RPA are instead single points on the r²SCAN+rVV10 structures. Each layer's type of structure is assumed, and it may never have been made in that form. r²SCAN+rVV10's steps are 10% off measured ones in bilayers and 20% in thicker stacks, for BN and dichalcogenides. It puts MoS₂'s above those of WS₂, MoSe₂ and WSe₂, where the one study of all four puts it lowest. Barriers, binding energies and gaps weren't checked against measurements, and the one wall's width that was is 51% too large. "], "members": [{"member": "GaS", "r²SCAN+rVV10": 2.204, "LDA": 1.788, "HSE06": 2.667}, {"member": "GaSe", "r²SCAN+rVV10": 2.128, "LDA": 1.665, "HSE06": 2.57}, {"member": "GaSe-type Ga₂SSe (S–Ga–Ga–Se from the bottom)", "r²SCAN+rVV10": 2.222, "LDA": 1.776, "HSE06": 2.673}, {"member": "H-MoTe₂", "r²SCAN+rVV10": 1.044, "LDA": 1.078, "HSE06": 1.347}, {"member": "HfS₂", "r²SCAN+rVV10": 1.028, "LDA": 0.631, "HSE06": 1.469}, {"member": "PtSe₂", "r²SCAN+rVV10": 1.417, "LDA": 1.112, "HSE06": 1.871}, {"member": "SnS₂", "r²SCAN+rVV10": 0.941, "LDA": 0.628, "HSE06": 1.433}, {"member": "ZrS₂", "r²SCAN+rVV10": 0.816, "LDA": 0.491, "HSE06": 1.251}], "agreement": {"margin": 0.02, "all methods": {"on_each_member's_sign": {"agree": 8, "disagree": 0}, "on_each_pair's_order": {"agree": 23, "disagree": 2, "too_close_to_tell": 3}}, "LDA against r²SCAN+rVV10": {"on_each_member's_sign": {"agree": 8, "disagree": 0}, "on_each_pair's_order": {"agree": 25, "disagree": 0, "too_close_to_tell": 3}, "mean_difference": -0.329, "mean_absolute_difference_as_percent_of_the_mean_size": 22.9, "mean_absolute_difference_in_changes_between_members_as_percent_of_their_mean_size": 23.0}, "HSE06 against r²SCAN+rVV10": {"on_each_member's_sign": {"agree": 8, "disagree": 0}, "on_each_pair's_order": {"agree": 25, "disagree": 1, "too_close_to_tell": 2}, "mean_difference": 0.435, "mean_absolute_difference_as_percent_of_the_mean_size": 29.5, "mean_absolute_difference_in_changes_between_members_as_percent_of_their_mean_size": 7.6}}}]}